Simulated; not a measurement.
{"formula": "CaAuZn2Si", "space_group": "I4mm", "property": "electric field gradients and quadrupole couplings", "method": {"name": "r²SCAN", "program": "dft", "known_error": "These runs use's own PAW data, which differ from the ground state's."}, "notes": ["The gradients are for atoms at rest. Vzz is the tensor's principal value of largest size. A coupling is the size of eQVzz/h, for the isotope's tabulated quadrupole moment Q (Stone, IAEA, INDC(NDS)-0833, 2021).", "Spin–orbit coupling is left out, which can move the gradients at and beside Au. In our tests it moved some heavy elements' by next to nothing, and Bi's in Bi₂Se₃ by over half."], "caution": "Some of these results are doubtful; see the notes after them.", "values": {"sites": {"Ca": {"Vzz_1e21_V_per_m2": 2.11, "asymmetry": 0.0, "isotope": "43Ca", "quadrupole_coupling_size_MHz": 2.09, "highest_NQR_line_MHz": 0.447}, "Au": {"Vzz_1e21_V_per_m2": -20.7, "asymmetry": 0.0, "Vzz_axis": "along c (towards a neighbouring Si)", "isotope": "197Au", "quadrupole_coupling_size_MHz": 273, "highest_NQR_line_MHz": 137}, "Zn": {"Vzz_1e21_V_per_m2": 2.45, "asymmetry": 0.21, "isotope": "67Zn", "quadrupole_coupling_size_MHz": 7.22, "highest_NQR_line_MHz": 2.15}, "Si": {"Vzz_1e21_V_per_m2": 1.59, "asymmetry": 0.0}}}, "structure": {"cell": {"a": 4.122, "c": 10.979}, "sites": [["Ca", "2a", 0, 0, 0], ["Au", "2a", 0, 0, 0.3888], ["Zn", "4b", 0, 0.5, 0.2375], ["Si", "2a", 0, 0, 0.6112]], "relaxed_in": "r²SCAN", "starting_structure": "a guess, made by putting other elements into a known structure and scaling its cell"}, "ground_state": {"method": "r²SCAN", "program": "dft", "energy_above_hull_meV_per_atom": 0, "magnetic_order": "none"}, "notes_on_the_results": {"notes": ["By Löwdin's projections in the DFT code, Au's d orbitals hold 9.69 electrons, and dxy + dx²−y² − (dxz + dyz)/2 − dz² is +0.05, with z along the axis of Vzz. These counts move charge from anions to cations, so they compare only between sites with like neighbours, and to about 0.03 electron. A positive imbalance makes Vzz more positive, but uneven p orbitals, which aren't counted, often outweigh it.", "The gradient at Au is less sure than the known error says. Those of linear gold(I) were 11 to 38% too small, and those of square-planar gold(III) up to 1.9 mm/s off, most of all where the measured one is near zero.", "At Ca, Zn and Si, a coarser mesh of k-points may change the gradient by up to a quarter, or by 0.04 × 10²¹ V/m² where it is small."]}, "run_times": {"this_property": ["r²SCAN single point with electric field gradients (5 atoms, 4,000 k-points): 35 s on 4 vCPUs (Intel Xeon).", "r²SCAN single point with electric field gradients on a coarser k-mesh as a check (5 atoms, 2,048 k-points): 53 s on 4 vCPUs (Intel Xeon).", "r²SCAN single point (5 atoms, 972 k-points): 18 s on 4 vCPUs (AMD EPYC).", "Together these used 7.1 vCPU-minutes."]}}